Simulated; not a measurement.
{"formula": "LuNiC2", "space_group": "Amm2", "property": "relaxed structure and ground state", "method": {"name": "vdW-DF3-opt2", "program": "VASP 6.6.1", "in_general": "The crystal is relaxed with density functional theory in VASP, a plane-wave PAW code, using vdW-DF3-opt2, a nonlocal van der Waals functional, with spin. DFT starts from a learned potential's guess (PET-MAD or PET-OMat) where that lies near the starting structure, and from the starting structure too where the guess goes far. A few collinear magnetic orders are tried wherever a moment survives, and the relaxation keeps the starting symmetry unless such an order lowers it. All this is at 0 K, for perfectly ordered crystals, without zero-point energy, spin–orbit coupling or a Hubbard U. VASP gives the energies, forces and stresses, and our own optimiser moves the atoms and the cell, with the stress corrected for the finite cutoff."}, "values": {"volume_Å3_per_atom": 11.39, "density_g_per_cm3": 9.39, "formation_energy_eV_per_atom": -0.377, "band_gap_eV": 0.0, "magnetic_order": "none"}, "structure": {"cell": {"a": 3.436, "b": 4.47, "c": 5.934}, "sites": [["Lu", "2a", 0, 0, 0], ["Ni", "2b", 0.5, 0, 0.3892], ["C", "4e", 0.5, 0.1539, 0.6997]], "relaxed_in": "vdW-DF3-opt2", "starting_structure": "a calculated one from the Materials Project", "before_relaxation": {"space_group": "Amm2", "cell": {"a": 3.448, "b": 4.457, "c": 5.914}, "sites": [["Lu", "2a", 0, 0, 0], ["Ni", "2b", 0.5, 0, 0.3907], ["C", "4e", 0.5, 0.1541, 0.7007]]}}, "notes_on_the_results": {"notes": ["Relaxed LuNiC₂: space group Amm2, 4 atoms in the primitive cell, 11.39 Å³ per atom, 9.39 g/cm³", "Neighbours: Lu has 8 C (4 at 2.57 and 4 at 2.60 Å) and 6 Ni (2 at 2.88 and 4 at 2.89 Å). Ni has 4 C (2 at 1.91 and 2 at 1.97 Å) and 6 Lu (2 at 2.88 and 4 at 2.89 Å). C has 1 C at 1.38 Å, 2 Ni at 1.91 and 1.97 Å and 4 Lu (2 at 2.57 and 2 at 2.60 Å). The shortest Lu–Lu distance is 3.44 Å and Ni–Ni 3.44 Å.", "Formation energy: −0.377 eV per atom, from hcp Lu (space group P6_3/mmc), ferromagnetic fcc Ni (space group Fm-3m) and graphite (space group P6_3/mmc).", "Magnetism: no moments. No lower state came from starting with parallel spins.", "Band gap (vdW-DF3-opt2): none, so it is a metal. The density of states at the Fermi level, averaged over about 0.1 eV, is 0.26 per eV per atom."]}, "run_times": {"this_calculation": ["VASP, vdW-DF3-opt2 single point, 4 runs (4 atoms, light settings): from 26 s (90 k-points, spin-polarised) to 53 s (490 k-points, spin-polarised) on 16 vCPUs, summing to 2.5 min.", "The learned potential PET-OMat, finite-difference Hessian to precondition DFT's relaxation, 2 runs (4 atoms): 10 to 13 s each on 4 vCPUs (AMD EPYC).", "VASP, vdW-DF3-opt2 relaxation, 2 runs (4 atoms, 3 steps): 82 s (448 k-points) and 3.6 min (2,304 k-points) on 16 vCPUs.", "VASP, vdW-DF3-opt2 single point with band energies (4 atoms, 972 k-points, bands at 386 k-points): 73 s on 16 vCPUs (AMD EPYC).", "Together these used 2.3 vCPU-hours."]}}